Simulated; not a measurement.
{"material": "amorphous HfSiO₄", "defect": "F in place of O", "method": "These results are calculated by density functional theory, in the hybrid HSE06 unless a key names another functional. The film is modelled by 6 periodic cells, with no surface, which were chosen from 8 for a low energy, a wide gap and few dangling bonds. First the learned potential PET-MAD-S 1.6 quenched them from the melt at about 70 K/ps, with springs to keep hot anions from pairing. r²SCAN then aged each by keeping whichever of over 100 local disturbances lowered it, and r²SCAN+rVV10 relaxed it to zero stress. Plain r²SCAN then relaxed its atoms once more. Each site is a random O atom of a cell. The film only relaxes about the defect, and isn't melted or annealed with it, so an impurity that was there during growth may be bonded otherwise. Our plane-wave PAW DFT code relaxed each charge at fixed volume and spin, first in r²SCAN (500 eV) from distorted starts and from the neighbouring charges' structures, and then in HSE06 (450 eV) from the best of those, at Γ. Spin–orbit coupling and zero-point motion are left out. Charged cells have Kumagai and Oba's correction, and vertical levels that of Gake et al., both in our own code, with the film's dielectric constants from perturbation theory in r²SCAN, at Γ in one to three of its cells.", "known_error": "In our tests, mostly on vacancies, H and main-group guests in oxides and nitrides, a site's thermodynamic level in HSE06 moved by 0.05 eV in VASP at the same structures (root mean square), by 0.2 in a cell four times as large, and by 0.2 with 60% more starts, which moved a mean of six sites by 0.1. Most hardly moved, and a few by 1 eV or more. Those starts moved HSE06's vertical levels by 0.4 eV, and formation energies in both HSE06 and r²SCAN by 0.2, apart from two sites in Si₃N₄. Where we compared them, HSE06's gaps of such cells lay from about 1.5 eV under measured ones (SiO₂ and AlN) to about 1 over (Nb₂O₅), so whether a level near an edge is in a real film's gap isn't settled.", "check_against_measurements": "In HSE06, eleven vertical levels in amorphous oxides were 0.9 eV from measured absorption, photoemission and detrapping energies (root mean square), which misses our bar of 0.6, though an absorption also has the attraction that these leave out. The error in a change was 1.2 eV, against 2.1 for predicting none. HSE06's thermodynamic levels in two silicate glasses failed against redox potentials in melts: under 80% of pairs were in order, and changes were worse than predicting none. A melt compensates each charge and these cells don't, and the errors follow the defect's charge, by about 1 eV for each unit.", "definitions": "A level is the Fermi level at which two relaxed charges are equal in energy, whatever barrier lies between them. A vertical level keeps the atoms of its first charge, and has no attraction between electron and hole. Each method's edges are its own highest filled and lowest empty levels of the same cell with nothing added. They can be tail states, and they and the film's own traps can lie on the miscoordinated atoms that a fast quench leaves. U is the level at which a charge gains an electron less that at which it loses one. It is given only at sites where every carrier is on or beside the defect, so its mean needn't be the difference of the mean levels. A carrier counts as spread if under about half of it lies in a sphere of 15 atoms' volume. So small a cell can't hold a shallow, hydrogen-like state. A state with no unpaired electron is spin-restricted. Each method has its own state of each charge, which is the lowest that it found, except that one with a spread carrier has to be 0.7 eV lower to count, and one with a carrier trapped elsewhere 0.5 eV. Charges that weren't tried can be lower, as the film itself can trap further carriers. A bond is any contact within 0.45 Å of the covalent radii's sum that no third atom bridges at over 80°. Formation energies have the Fermi level at the method's own valence edge, and exchange atoms with F₂ molecules and O₂ molecules. They leave out what the glass itself gained, where undoing the defect shows a gain. An atom's spin or share is that in its Voronoi cell.", "charges_tried": ["+1", "0", "−1"], "site": "3 of 6", "place_angstrom": [0.56, 1.94, 8.87], "bonds_of_the_O_that_was_there_in_r2scan": "Si at 1.60, Hf at 1.97 Å", "the_host_cells_atoms_by_number_of_bonds_in_r2scan": {"Hf": {"5": 3, "6": 9, "7": 6}, "O": {"2": 35, "3": 35, "4": 2}, "Si": {"4": 18}}, "structure_before_relaxing_made_from_the_r2scan_host": {"lattice_angstrom": [[11.518, -0.113, 0.34], [-0.113, 11.461, 0.199], [0.34, 0.199, 11.289]], "positions_angstrom": {"Hf1": [7.66, 9.2, 2.18], "Hf2": [6.88, 6.23, 3.73], "Hf3": [9.66, 10.24, 7.6], "Hf4": [7.88, 3.55, 4.8], "Hf5": [10.28, 5.76, 9.98], "Hf6": [1.87, 8.16, 2.47], "Hf7": [10.61, 1.58, 5.61], "Hf8": [9.3, 8.92, 10.45], "Hf9": [7.27, 6.75, 11.38], "Hf10": [7.3, 0.22, 5.04], "Hf11": [2.53, 3.62, 5.85], "Hf12": [1.2, 1.51, 1.29], "Hf13": [2.42, 6.29, 8.42], "Hf14": [11.29, 7.45, 7.28], "Hf15": [5.84, 5.38, 6.86], "Hf16": [1.48, 0.86, 7.5], "Hf17": [9.59, 0.59, 2.69], "Hf18": [4.98, 1.98, 6.75], "O19": [6.54, 9.59, 6.0], "O20": [5.34, 0.03, 6.17], "O21": [5.98, 5.49, 8.83], "O22": [7.21, 1.67, 10.68], "O23": [5.86, 9.75, 2.57], "O24": [10.62, 7.07, 11.47], "O25": [10.53, 7.1, 2.91], "O26": [0.44, 6.56, 8.76], "O27": [6.72, 6.99, 5.91], "O28": [11.37, 9.42, 6.47], "O29": [9.76, 3.47, 5.84], "O30": [6.53, 2.09, 5.36], "O31": [7.47, 4.14, 2.76], "O32": [2.27, 10.68, 8.38], "O33": [4.5, 3.94, 6.6], "O34": [4.78, 9.69, 8.24], "O35": [9.92, 5.5, 7.9], "O36": [4.1, 11.14, 3.84], "O37": [10.92, 6.75, 5.5], "O38": [9.6, 9.0, 1.24], "O39": [0.94, 3.48, 1.36], "O40": [8.79, 10.44, 9.35], "O41": [4.07, 6.64, 6.83], "O42": [8.59, 7.06, 9.86], "O43": [3.47, 5.2, 9.66], "O44": [3.64, 10.18, 10.57], "O45": [4.86, 0.98, 9.79], "O46": [3.94, 9.11, 5.83], "O47": [4.98, 6.28, 3.23], "O48": [0.95, 9.36, 3.75], "O49": [2.9, 8.11, 9.14], "O50": [2.88, 7.24, 4.4], "O51": [5.47, 6.03, 11.29], "O52": [6.28, 4.71, 4.91], "O53": [9.72, 2.86, 8.24], "O54": [4.51, 0.02, 1.01], "O55": [0.67, 8.42, 0.95], "O56": [7.76, 8.18, 4.07], "O57": [0.88, 2.35, 5.79], "O58": [3.36, 9.27, 2.07], "O59": [7.47, 6.99, 1.95], "O60": [11.11, 0.34, 1.5], "O61": [1.78, 7.71, 6.72], "O62": [3.01, 4.6, 4.2], "O63": [3.63, 1.87, 4.95], "O64": [3.06, 2.02, 7.4], "O65": [8.87, 5.54, 4.36], "O66": [5.37, 3.51, 10.48], "O67": [1.83, 4.95, 7.04], "O68": [8.08, 4.77, 0.2], "O69": [8.18, 10.69, 3.71], "O70": [2.5, 6.3, 2.16], "O71": [9.82, 1.42, 10.4], "O72": [8.67, 0.18, 6.36], "O73": [10.49, 8.63, 8.75], "O74": [10.81, 3.91, 10.33], "O75": [2.63, 1.03, 11.13], "O76": [8.84, 8.62, 6.59], "O77": [10.95, 2.26, 3.45], "O78": [10.83, 11.32, 4.65], "O79": [7.52, 8.84, 11.43], "O80": [8.19, 11.25, 1.25], "O81": [11.07, 0.33, 7.19], "O82": [8.67, 1.66, 4.22], "O83": [1.79, 11.28, 5.4], "O84": [9.98, 4.26, 1.9], "O85": [8.54, 2.22, 1.32], "O86": [6.26, 2.34, 8.23], "O87": [11.47, 4.84, 3.86], "O88": [7.74, 4.32, 6.9], "O89": [2.12, 1.01, 2.9], "Si90": [3.19, 7.68, 5.93], "Si91": [7.57, 8.34, 5.68], "Si92": [10.4, 6.05, 4.17], "Si93": [11.27, 3.71, 2.73], "Si94": [9.3, 4.13, 7.3], "Si95": [10.69, 7.78, 1.45], "Si96": [8.47, 3.89, 1.51], "Si97": [5.95, 2.17, 9.79], "Si98": [3.33, 9.64, 9.08], "Si99": [4.42, 10.41, 2.42], "Si100": [5.05, 9.92, 6.68], "Si101": [5.02, 5.05, 10.07], "Si102": [3.41, 5.94, 3.43], "Si103": [0.46, 10.37, 4.87], "Si104": [4.0, 0.22, 10.91], "Si105": [8.57, 1.3, 11.39], "Si106": [2.99, 0.63, 4.18], "Si107": [10.66, 2.5, 9.55], "F108": [0.56, 1.94, 8.87]}}, "gap_in_hse06_ev": 6.04, "gap_in_r2scan_ev": 4.88, "levels": [{"charges": "+1/0", "above_valence_edge_in_hse06_ev": 5.27, "below_conduction_edge_in_hse06_ev": 0.77, "above_valence_edge_in_r2scan_ev": 4.36, "notes_on_hse06": ["Here the spin changes on the atoms beside the F, and hardly on the F itself."]}, {"charges": "0/−1", "above_valence_edge_in_hse06_ev": 4.06, "below_conduction_edge_in_hse06_ev": 1.98, "above_valence_edge_in_r2scan_ev": 3.35, "notes_on_hse06": ["Here the spin changes on the atoms beside the F, and hardly on the F itself."]}, {"charges": "+1/−1", "above_valence_edge_in_hse06_ev": 4.66, "below_conduction_edge_in_hse06_ev": 1.37, "above_valence_edge_in_r2scan_ev": 3.86}], "vertical_levels": [{"from_charge": "0", "to_charge": "+1", "above_valence_edge_in_hse06_ev": 1.58, "below_conduction_edge_in_hse06_ev": 4.46}, {"from_charge": "0", "to_charge": "−1", "above_valence_edge_in_hse06_ev": 5.91, "below_conduction_edge_in_hse06_ev": 0.13}, {"from_charge": "−1", "to_charge": "0", "above_valence_edge_in_hse06_ev": 1.8, "below_conduction_edge_in_hse06_ev": 4.23}], "u_by_charge_in_hse06_ev": {"0": -1.21}, "states_in_hse06": [{"charge": "+1", "unpaired_electrons": 0, "lowest_of_the_charges_tried_at_fermi_levels": "below 4.66 eV", "formation_energy_in_hse06_ev": -3.37, "formation_energy_in_r2scan_ev": -2.55, "correction_included_in_hse06_ev": 0.18, "bonds_of_the_added_F": "Si at 1.63, Hf at 2.41 Å", "unpaired_electrons_tried_in_either_method": [0], "starts": {"HSE06": 1, "r²SCAN": 9}, "largest_force_ev_per_angstrom": 0.013, "relaxed_positions_of_atoms_that_moved_over_0.15_angstrom": {"Hf16": [1.59, 0.67, 7.17], "O32": [2.32, 10.6, 8.26], "F108": [0.48, 2.06, 8.79]}}, {"charge": "0", "unpaired_electrons": 1, "carriers": "on or beside the defect", "formation_energy_in_hse06_ev": 1.9, "formation_energy_in_r2scan_ev": 1.81, "bonds_of_the_added_F": "Hf at 2.00 Å", "atoms_with_most_spin": [{"atom": "Si107", "spin": 0.6, "from_the_added_atom_angstrom": 2.2, "bonds": "O at 1.62, O at 1.62, O at 1.75 Å"}], "other_minima": [{"uncorrected_energy_over_this_in_hse06_ev": 0.06, "unpaired_electrons": 1}], "unpaired_electrons_tried_in_either_method": [1], "starts": {"HSE06": 2, "r²SCAN": 13}, "largest_force_ev_per_angstrom": 0.016, "relaxed_positions_of_atoms_that_moved_over_0.15_angstrom": {"Hf16": [1.55, 0.74, 7.41], "O29": [9.63, 3.34, 6.24], "O32": [2.39, 10.62, 8.28], "O35": [9.94, 5.73, 7.74], "O37": [10.95, 6.88, 5.41], "O53": [9.19, 3.7, 8.92], "O74": [11.17, 3.88, 10.36], "O88": [7.65, 4.54, 6.87], "Si94": [9.13, 4.36, 7.44], "Si107": [10.52, 2.7, 9.46], "F108": [0.77, 1.55, 9.06]}}, {"charge": "−1", "unpaired_electrons": 0, "carriers": "on or beside the defect", "lowest_of_the_charges_tried_at_fermi_levels": "above 4.66 eV", "formation_energy_in_hse06_ev": 5.95, "formation_energy_in_r2scan_ev": 5.16, "correction_included_in_hse06_ev": 0.17, "bonds_of_the_added_F": "Hf at 1.92 Å", "shortest_new_or_shortened_unbridged_contacts_between_the_films_cations": ["Hf7–Si107 at 3.12 Å"], "other_minima": [{"uncorrected_energy_over_this_in_hse06_ev": -0.28, "unpaired_electrons": 0, "carriers": "some trapped elsewhere in the film"}], "unpaired_electrons_tried_in_either_method": [0, 2], "starts": {"HSE06": 2, "r²SCAN": 21}, "largest_force_ev_per_angstrom": 0.035, "relaxed_positions_of_atoms_that_moved_over_0.15_angstrom": {"Hf5": [10.28, 5.56, 9.9], "Hf7": [10.5, 1.62, 6.2], "Hf10": [7.4, 0.31, 5.15], "Hf15": [5.71, 5.47, 6.75], "Hf16": [1.64, 0.68, 7.51], "Hf17": [9.69, 0.65, 2.81], "O21": [5.84, 5.51, 8.71], "O27": [6.64, 7.08, 5.76], "O29": [9.64, 3.52, 6.22], "O32": [2.56, 10.57, 8.26], "O34": [5.01, 9.57, 8.24], "O35": [9.92, 5.8, 7.75], "O37": [11.07, 6.73, 5.4], "O39": [1.06, 3.51, 1.24], "O44": [3.81, 10.15, 10.55], "O48": [0.84, 9.51, 3.65], "O49": [3.05, 8.05, 9.15], "O53": [8.99, 3.82, 8.91], "O57": [0.87, 2.29, 5.94], "O60": [11.13, 0.13, 1.63], "O69": [8.1, 10.84, 3.74], "O71": [9.71, 1.55, 10.28], "O72": [8.73, 0.22, 6.55], "O74": [11.12, 3.77, 10.03], "O75": [2.66, 0.84, 11.33], "O77": [10.95, 2.27, 3.07], "O78": [10.78, 11.47, 4.84], "O81": [11.21, 0.12, 7.41], "O82": [8.84, 1.76, 4.46], "O84": [10.05, 4.31, 1.66], "O88": [7.62, 4.64, 6.8], "Si93": [11.32, 3.74, 2.51], "Si94": [9.06, 4.47, 7.43], "Si98": [3.55, 9.55, 9.07], "Si107": [10.3, 2.61, 9.15], "F108": [0.97, 1.27, 9.21]}}]}